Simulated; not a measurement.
{"formula": "TiWCr4", "space_group": "F-43m", "property": "Bader charges", "method": {"name": "r²SCAN, with Bader's analysis of the density", "program": "our DFT code", "known_error": "In our tests on over 100 crystals, our DFT code's and VASP's mean charges of an element differed by 0.01 e in the median, and by about 0.3 e at most, in perchlorates, where our DFT code's match a calculation with all the electrons."}, "notes": ["A Bader charge is not an oxidation state: in a salt it's usually smaller, and in an alloy it also counts how the atoms share the space.", "Our own script averages the atoms' charges, and gives any maximum of the density on a bond between two like atoms of a non-metal or metalloid to those atoms.", "Electrons between the atoms, as in an electride, count as an atom's unless the density has a maximum there.", "The values leave out spin–orbit coupling.", "The remaining notes are on the crystal's structure and ground state.", "r²SCAN puts the magnetic metals Cr, Fe and Co too low in energy beside many of their compounds, so one that has been made can seem unstable, most of all where that element is among its competing phases."], "structure": {"cell": {"a": 6.786}, "sites": [["Ti", "4a", 0, 0, 0], ["W", "4c", 0.25, 0.25, 0.25], ["Cr", "16e", 0.6248, 0.6248, 0.6248]], "relaxed_in": "r²SCAN", "starting_structure": "a calculated one from the Alexandria database"}, "values": {"mean_charges_e": {"Ti": 1.39, "W": -0.47, "Cr": -0.23}, "mean_basin_volumes_Å3": {"Ti": 9.6, "W": 19.0, "Cr": 12.4}}, "ground_state": {"method": "r²SCAN", "program": "our DFT code", "energy_above_hull_meV_per_atom": 162, "magnetic_order": "none"}, "run_times": {"this_property": ["Our DFT code, r²SCAN single point with Bader charges (6 atoms, 11×11×11 k-mesh): 19 s on 4 vCPUs (AMD EPYC)."]}}